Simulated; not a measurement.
{"formula": "CdPaCl6", "space_group": "R-3", "property": "magnetic ground state among collinear orders", "method": {"name": "r²SCAN+rVV10", "program": "dft", "known_error": "On compounds of Ce, Yb and the actinides in our tests, it told rightly whether a magnet has a net moment or is an antiferromagnet in 29 of 41, and gave moments to 30 of 43 that have no magnetic order. Its competing phases and elements may have used any of our builds. Put on one zero, their energies agreed within 0.13 meV per atom in nine of ten, but about one magnetic run in fifty ended in another state."}, "notes": ["The moments are spins alone, and a site's is that within a sphere whose radius is about 0.4 of its atom's shortest bond.", "The values with spin–orbit coupling rest on a further run, with no atom moved and the spins started along c. All the others leave it out.", "Few compounds of Pa have been made, so a missing competing phase is likelier than usual.", "A partly filled 5f shell has several states in r²SCAN, and a calculation can end in one that is up to 0.1 eV per atom above the lowest, with another gap and another ranking of the magnetic orders.", "The moments on protactinium are the spins alone, without the orbital moment, which opposes the spin and is usually as large or larger. The real moments on protactinium, and their order, may be quite different, or they may vanish.", "r²SCAN puts the filled 5f levels of protactinium too high and the empty ones too low, so the real gap may be much wider than r²SCAN's, as it was by 1.5 to 2 eV in our tests of three dioxides.", "With spin–orbit coupling a gap in r²SCAN+rVV10 is usually too narrow, so it needn't be nearer the real one than the gap without."], "caution": "Some of these results are doubtful; see the notes after them.", "structure": {"cell": {"a": 6.436, "c": 18.177}, "sites": [["Cd", "3a", 0, 0, 0], ["Pa", "3b", 0, 0, 0.5], ["Cl", "18f", -0.0013, 0.3275, 0.2509]], "relaxed_in": "r²SCAN+rVV10", "starting_structure": "a calculated one from the Alexandria database"}, "values": {"magnetic_order": "ferromagnetic", "kind_of_order_is_decided_in_this_method": false, "net_moment_μB_per_formula_unit": 1.0, "magnetisation_T": 0.054, "site_moments_μB": {"Pa": 0.93}, "with_spin_orbit": {"sizes_of_spin_moments_μB": {"Pa": 0.86}, "net_spin_moment_μB_per_formula_unit": 0.93}, "without_it_on_the_same_k_points": {"sizes_of_spin_moments_μB": {"Pa": 0.93}, "net_spin_moment_μB_per_formula_unit": 1.0}, "list_of_orders": [{"order": "spins opposed in none of the Pa–Pa pairs at 6.44 Å and all at 7.11 Å", "energy_meV_per_magnetic_atom": 0.0}, {"order": "parallel spins", "energy_meV_per_magnetic_atom": 0}, {"order": "spins opposed in 2/3 of the Pa–Pa pairs at 6.44 Å and 2/3 at 7.11 Å", "energy_meV_per_magnetic_atom": 0.1}, {"order": "spins opposed in 2/3 of the Pa–Pa pairs at 6.44 Å and 1/3 at 7.11 Å", "energy_meV_per_magnetic_atom": 0.1}]}, "ground_state": {"method": "r²SCAN+rVV10", "program": "dft", "energy_above_hull_meV_per_atom": 35}, "notes_on_the_results": {"notes": ["By their coarse meshes of k-points, the list's energies can be several meV off.", "The lowest orders that were compared lie within 1 meV per magnetic atom of each other, so in this method the crystal would order only below about 10 K, if at all, unless other pairs of spins couple more strongly.", "The magnetic order is undecided, since the lowest states are too close to rank with confidence. One of them has opposed spins and no net moment, and the values are for another.", "This is the lowest state found from five collinear starts. The list's distances and energies, per Pa, are from rougher runs with fewer k-points, on the structure relaxed from parallel spins. With the full k-points, and relaxed only where that promised a gain, the best other state lies within 0.1 meV per Pa of it. The gap depends on the order: in r²SCAN+rVV10 and on the same k-points, another state, with opposed spins and no net moment, has a gap that is 0.09 eV wider. The list leaves out the state without moments, which lies at +611."]}}